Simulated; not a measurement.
{"formula": "ScTaC2", "space_group": "R-3m", "property": "relaxed structure and formation energy", "method": {"name": "r²SCAN", "program": "dft", "known_error": "On alloys and other crystals with few anions or none in our tests, it missed measured formation enthalpies by 0.05 eV per atom and volumes by 1.5% on average. Its competing phases and elements may have used one too. Put on one zero, their energies agreed within 0.13 meV per atom in nine of ten, but about one magnetic run in fifty ended in another state."}, "notes": ["A learned potential took the relaxation's first steps, and DFT finished it. No distortion of lower symmetry was looked for, except any that an order of spins or orbitals brings, so the crystal may be unstable against one.", "The values with spin–orbit coupling rest on a further run, with no atom moved. All the others leave it out.", "The hull is built from a list of measured and predicted phases of these elements, in the same method. Most of those were relaxed by a learned potential and then loosely by DFT, which in a few left the potential's cell as it was.", "In our tests the cohesive energies of 22 transition metals missed by 0.4 eV per atom on average, and a compound carries its elements' errors in proportion.", "The states at the Fermi level are averaged over about 0.1 eV.", "The formation energy is relative to hcp Sc (ferromagnetic in r²SCAN, unlike the real metal; the moments lower that metal by about 40 meV per Sc atom), bcc Ta and graphite.", "Our list of phases has no other structure of this formula, so none was compared."], "structure": {"cell": {"a": 3.194, "c": 15.89}, "sites": [["Sc", "3a", 0, 0, 0], ["Ta", "3b", 0, 0, 0.5], ["C", "6c", 0, 0, 0.2446]], "relaxed_in": "r²SCAN", "before_relaxation": {"source": "a calculated one from the Open Quantum Materials Database", "space_group": "R-3m", "cell": {"a": 3.198, "c": 15.906}, "sites": [["Sc", "3a", 0, 0, 0], ["Ta", "3b", 0, 0, 0.5], ["C", "6c", 0, 0, 0.245]]}}, "values": {"formation_energy_eV_per_atom": -0.829, "energy_above_hull_meV_per_atom": 0, "cohesive_energy_eV_per_atom": 7.63, "band_gap_eV": 0.0, "states_at_fermi_level_per_eV_per_atom": 0.12, "unenhanced_sommerfeld_coefficient_mJ_per_K2_per_mol_of_atoms": 0.28, "density_g_per_cm3": 8.87, "volume_Å3_per_atom": 11.7, "magnetic_order": "none", "formation_energy_with_spin_orbit_eV_per_atom": -0.827, "band_gap_with_spin_orbit_eV": 0.0, "states_at_fermi_level_with_spin_orbit_per_eV_per_atom": 0.13, "dimensions_of_bonding": 3, "is_polar": false, "nearest_neighbours_Å": {"Ta–C": 2.22, "Sc–C": 2.32}, "neighbours": {"Sc": "6 C at 2.32 Å, 6 Sc at 3.19 Å and 6 Ta at 3.23 Å [ScC₆ octahedron, angles 87 to 93°]", "Ta": "6 C at 2.22 Å, 6 Ta at 3.19 Å and 6 Sc at 3.23 Å [TaC₆ octahedron]", "C": "3 Ta at 2.22 Å and 3 Sc at 2.32 Å"}, "lowest_mixture_of_other_formulas": [{"formula": "Sc2Ta3C5", "space_group": "C2/m", "share_of_atoms": 0.833, "formation_energy_eV_per_atom": -0.83, "structure_is_from": "our own calculations"}, {"formula": "Sc15C19", "space_group": "P4/mnc", "share_of_atoms": 0.091, "formation_energy_eV_per_atom": -0.563, "structure_is_from": "the Materials Project"}, {"formula": "Sc4C3", "space_group": "I-43d", "share_of_atoms": 0.075, "formation_energy_eV_per_atom": -0.641, "structure_is_from": "the Materials Project"}], "energy_above_that_mixture_meV_per_atom": -38}, "notes_on_the_results": {"notes": ["Through its 6 C, Sc shares edges with 6 Sc and 6 Ta, and corners with 6 Ta. Through its 6 C, Ta shares edges with 6 Sc and 6 Ta, and corners with 6 Sc.", "The relaxed crystal is itself among the listed phases, one from OQMD.", "No lower state came from starting with parallel spins.", "Its electrons could fill whole bands, but these overlap the next by at least 1.53 eV."]}, "run_times": {"relaxation_and_ground_state": ["The learned potential PET-MAD, first guess at the structure, which DFT may not use (4 atoms): 12 s on 4 vCPUs (AMD EPYC).", "r²SCAN single point, 4 runs (4 atoms): from 3 s (196 k-points, spin-polarised) to 5 s (864 k-points, spin-polarised, light settings) on 4 vCPUs (AMD EPYC), summing to 15 s.", "r²SCAN relaxation, 2 runs (4 atoms): 9 s (864 k-points, 5 steps) and 14 s (5,324 k-points, 4 steps) on 4 vCPUs.", "r²SCAN single point with band energies (4 atoms, 864 k-points, bands at 522 k-points): 8 s on 4 vCPUs (Intel Xeon 6975P-C).", "r²SCAN single point with density of states (4 atoms, 2,916 k-points): 12 s on 4 vCPUs (Intel Xeon Platinum 8488C).", "r²SCAN+SOC single point with density of states (4 atoms, 2,916 k-points): 16 s on 4 vCPUs (AMD EPYC 9R45).", "Together these used 5.7 vCPU-minutes."]}}